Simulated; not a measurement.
{"formula": "K2BaHgAs2", "space_group": "Pmc2_1", "property": "relaxed structure and formation energy", "method": {"name": "r²SCAN+rVV10", "program": "our DFT code"}, "notes": ["A learned potential took the relaxation's first steps, and DFT finished it. No distortion of lower symmetry was looked for, except any that an order of spins or orbitals brings, so the crystal may be unstable against one.", "The values with spin–orbit coupling rest on a further run, with no atom moved. All the others leave it out. In our tests on six compounds, our DFT code and VASP differed by 0.01 eV per atom on average in the coupling's effect on the formation energy.", "The hull is built from a list of measured and predicted phases of these elements, in the same method. Most of those were relaxed by a learned potential and then loosely by DFT, which in a few left the potential's cell as it was.", "A label such as K1 counts that element's sites, in the structure's order.", "Our list of phases has no other structure of this formula, so none was compared."], "caution": "Some of these results are doubtful; see the notes after them.", "values": {"formation_energy_eV_per_atom": -0.762, "energy_above_hull_meV_per_atom": 14, "cohesive_energy_eV_per_atom": 2.58, "band_gap_eV": 0.0, "states_at_fermi_level_per_eV_per_atom": 0.012, "unenhanced_sommerfeld_coefficient_mJ_per_K2_per_mol_of_atoms": 0.03, "density_g_per_cm3": 5.05, "volume_Å3_per_atom": 31.0, "magnetic_order": "none", "formation_energy_with_spin_orbit_eV_per_atom": -0.773, "band_gap_with_spin_orbit_eV": 0.0, "states_at_fermi_level_with_spin_orbit_per_eV_per_atom": 0.01, "dimensions_of_bonding": 3, "is_polar": true, "nearest_neighbours_Å": {"Hg–As": 2.74, "K–As": 3.22, "Ba–As": 3.36}, "neighbours": {"K1": "4 As (2 at 3.22, 1 at 3.26 and 1 at 3.29 Å) [KAs₄ tetrahedron, angles 93 to 120°]", "K2": "5 As (1 at 3.48, 2 at 3.56 and 2 at 3.67 Å), 2 K at 3.58 Å and 1 Hg at 3.66 Å", "Ba": "5 As (2 at 3.36, 2 at 3.37 and 1 at 3.42 Å) [BaAs₅ square pyramid; 1 more As at 4.13 Å]", "Hg": "3 As at 2.74 Å [HgAs₃, with angles of 117 and 119°]", "As1": "2 Hg at 2.74 Å (117° apart), 6 K at 3.26 to 3.67 Å and 1 Ba at 3.42 Å", "As2": "1 Hg at 2.74 Å, 3 K (2 at 3.22 and 1 at 3.48 Å) and 4 Ba (2 at 3.36 and 2 at 3.37 Å)"}, "shortest_distances_of_other_pairs_Å": {"K–Ba": 3.58, "Ba–Hg": 3.63}, "lowest_mixture_of_other_formulas": [{"formula": "K4HgAs2", "space_group": "R-3m", "share_of_atoms": 0.583, "formation_energy_eV_per_atom": -0.549, "structure_is_from": "the Materials Project"}, {"formula": "Ba2HgAs2", "space_group": "Cmc2_1", "share_of_atoms": 0.417, "formation_energy_eV_per_atom": -1.093, "structure_is_by_analogy": true}], "energy_above_that_mixture_meV_per_atom": 14}, "structure": {"cell": {"a": 4.661, "b": 9.216, "c": 8.658}, "sites": [["K", "2a", 0, 0.1719, 0], ["K", "2b", 0.5, 0.0744, 0.3282], ["Ba", "2a", 0, 0.4564, 0.3786], ["Hg", "2b", 0.5, 0.3163, 0.664], ["As", "2a", 0, 0.1651, 0.6235], ["As", "2b", 0.5, 0.3906, 0.1086]], "relaxed_in": "r²SCAN+rVV10", "before_relaxation": {"source": "a calculated one from the Alexandria database", "space_group": "Pmc2_1", "cell": {"a": 4.717, "b": 9.443, "c": 8.793}, "sites": [["K", "2a", 0, 0.1746, 0], ["K", "2b", 0.5, 0.0801, 0.329], ["Ba", "2a", 0, 0.453, 0.3825], ["Hg", "2b", 0.5, 0.3148, 0.6687], ["As", "2a", 0, 0.1634, 0.624], ["As", "2b", 0.5, 0.3939, 0.1107]]}}, "notes_on_the_results": {"notes": ["The states at the Fermi level are averaged over about 0.1 eV. The mesh of k-points doesn't resolve so few, so they and the Sommerfeld coefficient are only rough.", "Through its 5 As, Ba shares edges with 4 Ba and 2 Hg, and corners with 4 Ba (Ba–As–Ba 145°) and 2 Hg. Through its 3 As, Hg shares edges with 2 Ba, and corners with 2 Ba and 2 Hg (Hg–As–Hg 117°). That count leaves out K.", "The formation energy is relative to bcc K, bcc Ba, solid Hg and grey As.", "No moments survive from a start with parallel spins.", "It has no gap, as the valence and conduction bands overlap, by at least 0.03 eV.", "With spin–orbit coupling it has no gap, as the valence and conduction bands touch. Without it there is none, as they overlap by at least 0.03 eV.", "Its bands, in r²SCAN+rVV10, touch or overlap only slightly, and that functional can close a real gap."], "on_the_method": {"known_error": "On compounds with a large volume per atom in our tests, it missed measured formation enthalpies by 0.06 eV per atom and volumes by 1.7% on average. Its competing phases and elements may have used any of our builds. Put on one zero, their energies agreed within 0.13 meV per atom in nine of ten, but about one magnetic run in fifty ended in another state."}}, "run_times": {"relaxation_and_ground_state": ["The learned potential PET-MAD, first guess at the structure, which DFT may not use (12 atoms): 12 s on 4 vCPUs (Intel Xeon).", "Our DFT code, r²SCAN+rVV10 single point, 2 runs (12 atoms): 10 s (90 k-points, light settings) and 11 s (24 k-points, spin-polarised) on 4 vCPUs (AMD EPYC).", "Our DFT code, r²SCAN+rVV10 single point, 2 runs (12 atoms): 7 s (90 k-points, spin-polarised, light settings) and 61 s (270 k-points) on 16 vCPUs.", "Our DFT code, r²SCAN+rVV10 relaxation (12 atoms, 108 k-points, 6 steps): 11 s on 16 vCPUs (AMD EPYC).", "Our DFT code, r²SCAN+rVV10 single point with band energies, 4 runs (12 atoms, 144 k-points): from 7 s (bands at 8 k-points) to 23 s (bands at 353 k-points) on 16 vCPUs, summing to 63 s.", "Our DFT code, r²SCAN+rVV10 single point with density of states (12 atoms, 72 k-points, 576-point k-mesh for the density of states): 21 s on 16 vCPUs (Intel Xeon).", "Our DFT code, r²SCAN+rVV10+SOC single point with density of states (12 atoms, 72 k-points, 576-point k-mesh for the density of states): 81 s on 16 vCPUs (Intel Xeon).", "Our DFT code, r²SCAN+rVV10+SOC single point with band energies (12 atoms, 72 k-points, bands at 14 k-points): 18 s on 16 vCPUs (AMD EPYC).", "Together these used 72 vCPU-minutes."]}}